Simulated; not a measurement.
{"formula": "CoNi", "space_group": "P-3m1", "property": "optical response and colour of a metal", "method": {"name": "r²SCAN", "program": "dft", "known_error": "In our tests on 21 metals, its reflectance near 633 nm missed the measured one by 4 percentage points in the median, but by 19 to 28 in copper, TiN and AuAl₂, and in an earlier test by 38 in VN."}, "notes": ["The spectrum is that of independent particles, without local fields or spin–orbit coupling. The free electrons' damping isn't calculated, but taken as 0.1 eV. The transitions between bands are smeared by 0.1 eV, and their lifetimes, which would smooth peaks and dips, are left out.", "A reflectance is a flat surface's at normal incidence, and the colour is that of its mirror reflection in daylight. They and ε are means over polarisations. The film is free-standing and has that mean ε, and the sunlight is AM1.5G. The sphere is far smaller than the wavelength, and a value for a range is a mean over photon energy.", "These are the figures of the magnetic order that is given, and can change much with that order. The plasma energy and colour can be far off if the moments are false.", "The lowest plasmon is taken as the first energy at which ε₁ rises through zero with an ε₂ under 2, or under 5 if that zero is sharp. The strongest peak of energy loss can lie far higher. Over 8 eV ε₁ often grazes zero, so the plasmon can be many eV wide, and another zero could have counted. Its energy hasn't been tested against measurement.", "The remaining notes are on the crystal's structure and ground state.", "r²SCAN puts the magnetic metals Cr, Fe and Co too low in energy beside many of their compounds, so one that has been made can seem unstable, most of all where that element is among its competing phases.", "r²SCAN can give a metal moments that are too large, or that the real one lacks, and can choose the wrong order."], "values": {"unscreened_plasma_energy_of_free_electrons_eV": 6.85, "least_unscreened_plasma_energy_over_polarisations_eV": 6.16, "polarisation_of_plasmon_and_onset": "across c", "lowest_plasmon_eV": 10.07, "interband_onset_eV": null, "reflectance_percent": {"450 nm": 68, "550 nm": 68, "633 nm": 69, "650 nm": 69}, "permittivity_at_633_nm": {"ε1": -14, "ε2": 30}, "interband_ε2": {"0.5 eV": 39, "0.75 eV": 27, "1 eV": 29, "1.25 eV": 40, "1.5 eV": 38, "2 eV": 29, "3 eV": 13, "5 eV": 4.4}, "plasmonic_quality_−ε1/ε2_at_633_nm": 0.44, "colour_CIELAB": {"L*": 86, "a*": 0, "b*": 1, "C*": 1}, "sunlight_absorbed_by_an_opaque_piece_percent": 30, "daylight_through_a_10_nm_film_percent": 15, "width_of_hyperbolic_range_eV": 0.0, "absorption_of_a_small_sphere_in_water_um2_per_um3": {"400 to 700 nm": 11, "700 to 1350 nm": 3.5}, "mean_interband_ε2_from_800_to_2500_nm": 34}, "structure": {"cell": {"a": 2.467, "c": 8.044}, "sites": [["Co", "2d", "1/3", "2/3", 0.122], ["Ni", "2d", "1/3", "2/3", 0.6268]], "relaxed_in": "r²SCAN", "starting_structure": "a calculated one from the Alexandria database"}, "ground_state": {"method": "r²SCAN", "program": "dft", "energy_above_hull_meV_per_atom": 22, "magnetic_order": "ferromagnetic"}, "notes_on_the_results": {"notes": ["The free electrons' plasma energy is 6.85 eV (7.2 across c and 6.2 along c). The plasmon is given for light polarised across c, where the crystal conducts best. With the transitions between bands, the lowest plasmon lies at 10.07 eV, where that polarisation's ε₁ rises through zero and ε₂, with the free electrons' part, is 1.9.", "Up to 8 eV, the mean ε₂ of the transitions between bands has local peaks of 46 at 1.4 eV and 6.2 at 6.6 eV. For light polarised across c, the ε₂ of the transitions between bands is already over 1 at 0.3 eV, the lowest energy that is looked at, so no onset is given. A clear window, in which it stays under 1 just above the plasmon, is looked for only where the plasmon lies under 5 eV.", "At 633 nm, depending on the polarisation, it reflects 70% across c and 67% along c, a contrast of 4 points by the unrounded values.", "The absorption of a small sphere of it in water has no strong, clear peak between 0.5 and 5 eV, but rises to 122 μm² per μm³ by 5 eV. The sphere's plasmon needs ε₁ near −3.5 and a small ε₂.", "From 6.21 eV to 6.51 eV, ε₁ is negative for one polarisation and positive for another. But to count as hyperbolic it has to be larger in size than ε₂ in both, and no such range is 0.05 eV wide. Within that stretch it comes nearest at 6.45 eV, where ε is −0.55 + 5.3i across c and 0.74 + 6.4i along c.", "The remaining notes are on the crystal's structure and ground state.", "The crystal lies 22 meV per atom above another structure of this formula, one from our own calculations in space group Pmma."]}, "run_times": {"this_property": ["r²SCAN single point with independent-particle optics (4 atoms, 7,290 k-points, 35 empty bands, spin-polarised): 11 min on 16 vCPUs (AMD EPYC)."]}}